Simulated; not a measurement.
{"formula": "FeNiRh2", "space_group": "I4/mmm", "property": "band gap", "method": {"name": "HSE06, without phonons or spin–orbit coupling", "program": "dft", "known_error": "In our tests HSE06 closed several narrow gaps, of up to 0.3 eV, and an optical one of 0.75 eV. A zero can also be false where the real crystal has a lower symmetry."}, "notes": ["The remaining notes are on the crystal's structure and ground state.", "r²SCAN puts the magnetic metals Cr, Fe and Co too low in energy beside many of their compounds, so one that has been made can seem unstable, most of all where that element is among its competing phases.", "r²SCAN can give a metal moments that are too large, or that the real one lacks, and can choose the wrong order."], "caution": "The crystal's structure or ground state is in some doubt; see the notes after the results.", "structure": {"cell": {"a": 3.846, "c": 6.872}, "sites": [["Fe", "2a", 0, 0, 0], ["Ni", "2b", 0, 0, 0.5], ["Rh", "4d", 0, 0.5, 0.25]], "relaxed_in": "r²SCAN", "starting_structure": "a calculated one from the Alexandria database"}, "values": {"band_gap_eV": 0.0}, "ground_state": {"method": "r²SCAN", "program": "dft", "energy_above_hull_meV_per_atom": 52, "band_gap_eV": 0.0, "magnetic_order": "antiferromagnetic"}, "notes_on_the_results": {"notes": ["The remaining notes are on the crystal's structure and ground state.", "A non-collinear magnetic order, of which none was calculated, is likely to be lower.", "In its magnetic order, a distortion strains the crystal by up to 0.3%, which is averaged out in the structure that is given."]}, "run_times": {"this_property": ["HSE06 single point with band energies (8 atoms, 180 k-points, bands at 9 k-points, spin-polarised): 2.0 min on 16 vCPUs (Intel Xeon).", "HSE06 single point (8 atoms, 180 k-points, spin-polarised): 50 s on 16 vCPUs (Intel Xeon).", "Together these used 45 vCPU-minutes."]}}